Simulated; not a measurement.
{"formula": "LaAs2P3", "space_group": "P2_1/m", "property": "point defect", "of": {"defect": "Se on P's site", "site": ["P", "2e", 0.2837, 0.25, 0.9325]}, "method": {"name": "HSE06 supercell at one k-point, with the atoms held where r²SCAN left them after a search in PBEsol, and corrected for its size", "program": "VASP 6.6.1, with our DFT code for the band gap and the permittivities, our DFT code for the step to the valence-band top, and pydefect 0.10.1 for the correction", "known_error": "Twenty donors' levels were 0.13 eV from measured ones on average, but the eight deeper than 0.1 eV were 0.3 off and the worst 1.2; those tests had no host whose gap r²SCAN closes. Any check of this hybrid's levels against measurement, here or in the notes, used r²SCAN's step from the supercell's highest filled level to the valence-band top. None was repeated with the hybrid's own step, which is used here. That step is calculated in our DFT code, and is taken to be the same in VASP."}, "notes": ["Charges from +3 to −1 were calculated, in a supercell of 48 atoms whose images lie 9.9 Å apart. There, at one mean-value k-point, away from Γ, VASP relaxed 17 defect structures with PBEsol, and then, with r²SCAN, the best at each charge that the defect held. A relaxation stops, often at its first step in the second functional, once it is predicted to gain under 4 meV more in the first or 8 meV in the second, and that gain is counted. One that runs out of steps may have up to 50 meV left. The size correction (after Kumagai and Oba) uses a static permittivity of 15 to 20 by axis, from our DFT code's perturbation theory with r²SCAN. That functional gives this crystal next to no gap, so the permittivity is a rough one, from a coarse k-mesh that avoids the points of high symmetry, and with the response to a field in HSE06. Of two sites it is on the one that is lowest at a charge of +1, by 0.60 eV in PBEsol. Its other charges were started only there, and on another site its levels may differ.", "Only the nearest neighbours are listed, so longer bonds may be left out."], "caution": "Some of these results are doubtful; see the notes after them.", "structure": {"cell": {"a": 4.967, "b": 9.854, "c": 5.771, "beta": 107.26}, "sites": [["La", "2e", 0.0807, 0.25, 0.3861], ["As", "4f", 0.2785, 0.5517, 0.3778], ["P", "2e", 0.2837, 0.25, 0.9325], ["P", "4f", 0.3841, 0.593, 0.0219]], "relaxed_in": "r²SCAN", "starting_structure": "a calculated one, made by putting other elements into a structure from the Materials Project or the Crystallography Open Database and relaxing it with the learned potential PET-OMat"}, "values": {"host_band_gap_eV": 0.09, "stable_charges": [1, -1], "further_charges_may_be_stable": true, "transition_levels": [{"charges": "+1/-1", "above_valence_band_eV": 0.02, "below_conduction_band_eV": 0.07}]}, "ground_state": {"method": "r²SCAN", "program": "our DFT code", "energy_above_hull_meV_per_atom": 11, "magnetic_order": "none"}, "notes_on_the_results": {"notes": ["VASP then ran HSE06 on three of the defect's structures and on the perfect cell, with the atoms held. Those are the states that were stable in r²SCAN or might become so, and the hybrid hasn't tested any other charge. The valence-band top is the perfect cell's highest level, moved by HSE06's own step from its k-point to the true top, and the gap of 0.1 eV is HSE06's by our DFT code. The step from the perfect cell's highest filled level to the valence-band top is 0.32 eV, by two HSE06 runs in our DFT code on r²SCAN's structures: the perfect supercell at its one k-point, and the crystal's own cell on a k-mesh. Having only one k-point shifts that level, usually downwards through the exact exchange, and counting the step from it cancels that error.", "As the Fermi level rises through the gap, the defect's charge goes from +1 to −1. (+1/−1) lies 0.02 eV above the valence-band top and 0.07 eV below the conduction-band bottom. It takes more than one electron at once, but there the charge 0 lies 0.00 eV higher by a hydrogen-like estimate, so near that a negative U isn't shown.", "Counting from the valence-band top, the study from r²SCAN's energies, in the same gap, has (+1/−1) at 0.03 eV.", "At a charge of +1, it has 2 P at 2.44 Å, where P had 2 P at 2.22 Å. At a charge of −1, it has 1 P at 2.30 Å, where P had 2 P at 2.22 Å (of which 1 P is now 3.56 Å away), and lies 0.3 Å off the site, and one P atom has moved 1.0 Å away from the defect's site.", "Much of the conduction-band bottom lies on La, whose 4f levels r²SCAN misplaces, so the defect's levels are less sure than usual.", "The level (+1/−1) lies so near the valence-band top that the charge +1 may not be stable. The level (+1/−1) lies so near the conduction-band bottom that the charge −1 may not be stable.", "The remaining notes are on the crystal's structure and ground state.", "The ground state's bands, in r²SCAN, touch or overlap only slightly, and that functional can close a real gap."]}, "run_times": {"this_property": ["Our DFT code, r²SCAN single point (12 atoms, 40 k-points): 13 s on 4 vCPUs (Intel Xeon Platinum 8259CL).", "Our DFT code, HSE06 single point with band energies, 2 runs (12 atoms, 72 k-points): 3.0 min (bands at 5 k-points) and 4.8 min (bands at 4 k-points) on 16 vCPUs (AMD EPYC).", "Our DFT code, r²SCAN single point with band energies (12 atoms, 90 k-points, bands at 4 k-points): 10 s on 4 vCPUs (AMD EPYC 9R45).", "Our DFT code, r²SCAN DFPT permittivity and Born charges with their ground state (12 atoms, 40 k-points): 28 min on 4 vCPUs (Intel Xeon Platinum 8259CL).", "Our DFT code, HSE06 DFPT permittivity and Born charges with their ground state (12 atoms, 40 k-points): 54 min on 32 vCPUs (Intel Xeon).", "Our DFT code, r²SCAN DFPT Γ-point phonons with their ground state (12 atoms, 40 k-points): 45 min on 4 vCPUs (Intel Xeon 6975P-C).", "pydefect, finite-size charge corrections, 18 runs: 2 to 3 s each on 4 vCPUs (AMD EPYC), summing to 50 s.", "Our DFT code, HSE06 single point of the perfect supercell for the step to the valence-band top (48 atoms, 1 k-point): 8 s on 16 vCPUs (Intel Xeon).", "Our DFT code, HSE06 single point with band edges for the step to the valence-band top (12 atoms, 90 k-points): 10 s on 16 vCPUs (Intel Xeon).", "Its runs, timed or not, include those on the perfect crystal, and the semilocal search for the defect's structures."]}}